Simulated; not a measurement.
{"formula": "Tl8HgS4", "space_group": "R-3m", "property": "electric field gradients and quadrupole couplings", "method": {"name": "r²SCAN+rVV10", "program": "dft", "known_error": "These runs use's own PAW data, which differ from the ground state's."}, "notes": ["The gradients are for atoms at rest. Vzz is the tensor's principal value of largest size. A coupling is the size of eQVzz/h, for the isotope's tabulated quadrupole moment Q (Stone, IAEA, INDC(NDS)-0833, 2021). A site's number counts its element's sites in the structure's order.", "Spin–orbit coupling is left out, which can move the gradients at and beside Tl and Hg. In our tests it moved some heavy elements' by next to nothing, and Bi's in Bi₂Se₃ by over half.", "We haven't compared a gradient at Tl1, Tl2 and Hg with measurement, so the known error doesn't cover it."], "caution": "The crystal's structure or ground state is in some doubt; see the notes after the results.", "values": {"sites": {"Tl1": {"Vzz_1e21_V_per_m2": -11.4, "asymmetry": 0.0}, "Tl2": {"Vzz_1e21_V_per_m2": -16.4, "asymmetry": 0.64}, "Hg": {"Vzz_1e21_V_per_m2": 3.14, "asymmetry": 0.0, "Vzz_axis": "along c", "isotope": "201Hg", "quadrupole_coupling_size_MHz": 29.4, "highest_NQR_line_MHz": 14.7}, "S1": {"Vzz_1e21_V_per_m2": -0.86, "asymmetry": 0.0, "isotope": "33S", "quadrupole_coupling_size_MHz": 1.44, "highest_NQR_line_MHz": 0.721}, "S2": {"Vzz_1e21_V_per_m2": 2.06, "asymmetry": 0.74, "isotope": "33S", "quadrupole_coupling_size_MHz": 3.46, "highest_NQR_line_MHz": 1.88}}}, "structure": {"cell": {"a": 8.231, "c": 21.007}, "sites": [["Tl", "6c", 0, 0, 0.2488], ["Tl", "18h", 0.1617, 0.8383, 0.5797], ["Hg", "3a", 0, 0, 0], ["S", "3b", 0, 0, 0.5], ["S", "9d", 0.5, 0, 0.5]], "relaxed_in": "r²SCAN+rVV10", "starting_structure": "a calculated one from the Alexandria database"}, "ground_state": {"method": "r²SCAN+rVV10", "program": "dft", "energy_above_hull_meV_per_atom": 61, "magnetic_order": "none"}, "notes_on_the_results": {"notes": ["At Tl1, Tl2, S1 and S2, a coarser mesh of k-points may change the gradient by up to a quarter, or by 0.04 × 10²¹ V/m² where it is small.", "The remaining notes are on the crystal's structure and ground state.", "The ground state's bands, in r²SCAN+rVV10, touch or overlap only slightly, and that functional can close a real gap."]}, "run_times": {"this_property": ["r²SCAN+rVV10 single point with electric field gradients (13 atoms, 448 k-points): 97 s on 4 vCPUs (Intel Xeon).", "r²SCAN+rVV10 single point with electric field gradients on a coarser k-mesh as a check (13 atoms, 6×6×6 k-mesh): 22 s on 4 vCPUs (Intel Xeon).", "Together these used 7.9 vCPU-minutes."]}}